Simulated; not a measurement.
{"formula": "PbB4O7", "space_group": "Pmn2_1", "property": "relaxed structure and ground state", "method": {"name": "PBE", "program": "dft", "in_general": "The crystal is relaxed with density functional theory in a plane-wave PAW code, using PBE, a GGA functional, with spin. DFT starts from a learned potential's guess (PET-MAD or PET-OMat) where that lies near the starting structure, and from the starting structure too where the guess goes far. A few collinear magnetic orders are tried wherever a moment survives, and the relaxation keeps the starting symmetry unless such an order lowers it. All this is at 0 K, for perfectly ordered crystals, without zero-point energy, spin–orbit coupling, a Hubbard U or long-range dispersion forces.", "caveats": ["Spin–orbit coupling, which is left out, may narrow this gap. In our tests on 186 insulators with lead, pooled over methods from PBE and r²SCAN to hybrids and G₀W₀, it took 0.3 eV off the gap in the median, and up to 1.4."]}, "values": {"volume_Å3_per_atom": 8.82, "density_g_per_cm3": 5.68, "formation_energy_eV_per_atom": -2.223, "band_gap_eV": 4.22, "least_direct_gap_eV": 4.83, "magnetic_order": "none"}, "structure": {"cell": {"a": 10.965, "b": 4.501, "c": 4.291}, "sites": [["Pb", "2a", 0, 0.1942, 0], ["B", "4b", 0.1222, 0.6742, 0.4899], ["B", "4b", 0.2485, 0.8239, 0.9612], ["O", "2a", 0, 0.7608, 0.383], ["O", "4b", 0.1369, 0.7332, 0.82], ["O", "4b", 0.1452, 0.3616, 0.4186], ["O", "4b", 0.2184, 0.8733, 0.3152]], "relaxed_in": "PBE", "starting_structure": "a measured one from the Crystallography Open Database", "before_relaxation": {"space_group": "Pmn2_1", "cell": {"a": 10.86, "b": 4.463, "c": 4.251}, "sites": [["Pb", "2a", 0, 0.1984, 0], ["B", "4b", 0.1224, 0.675, 0.4932], ["B", "4b", 0.2479, 0.82, 0.9652], ["O", "2a", 0, 0.765, 0.3842], ["O", "4b", 0.1361, 0.73, 0.8252], ["O", "4b", 0.1448, 0.362, 0.4182], ["O", "4b", 0.2195, 0.872, 0.3182]]}}, "measured": ["Measured at 293 K: a = 10.860 Å, b = 4.463 Å and c = 4.251 Å (Corker and Glazer, Acta Crystallographica B, 1996; COD 2101476). The relaxed volume is 2.8% larger. In the measured cell, the relaxed fractional coordinates put every atom within 0.03 Å of its measured place."], "notes_on_the_results": {"notes": ["Relaxed PbB₄O₇: space group Pmn2_1, 24 atoms in the primitive cell, 8.82 Å³ per atom, 5.68 g/cm³", "Neighbours: Pb has 12 O at 2.52 to 3.11 Å [3 more O at 3.20 to 3.29 Å]. B1 and B2 have 4 O at 1.43 to 1.57 Å. O1 and O3 have 2 B at 1.45 to 1.47 Å (132° apart) and 1 Pb at 2.52 to 2.55 Å. O2 has 2 B at 1.43 and 1.45 Å (124° apart) and 2 Pb at 2.67 and 2.96 Å. O4 has 3 B (1 at 1.54 and 2 at 1.57 Å). The shortest Pb–B distance is 3.20 Å.", "Formation energy: −2.223 eV per atom, from fcc Pb (space group Fm-3m), α-rhombohedral B (space group R-3m) and O₂ molecules.", "Magnetism: no moments survive from a start with parallel spins.", "Band gap (PBE): 4.22 eV, indirect, from the zone-boundary point k = (0, 0.5, 0) to Γ. The least direct gap is 4.83 eV, at Γ. Spin–orbit coupling, which is left out, may narrow this gap. In our tests on 186 insulators with lead, pooled over methods from PBE and r²SCAN to hybrids and G₀W₀, it took 0.3 eV off the gap in the median, and up to 1.4. Here k is in the reciprocal axes of the conventional cell."]}, "run_times": {"this_calculation": ["PBE single point, 2 runs (24 atoms): 44 s (60 k-points, spin-polarised) and 69 s (192 k-points) on 4 vCPUs (Intel Xeon).", "PBE relaxation (24 atoms, 60 k-points, 6 steps): 46 s on 4 vCPUs (Intel Xeon).", "PBE single point with band energies (24 atoms, 48 k-points, bands at 86 k-points): 14 s on 16 vCPUs (AMD EPYC).", "PBE single point with band energies (24 atoms, 48 k-points, bands at 8 k-points): 16 s on 4 vCPUs (AMD EPYC).", "Together these used 15 vCPU-minutes."]}}